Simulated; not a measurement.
{"formula": "La6ReO12", "space_group": "R-3", "property": "orbital make-up of the electronic states", "method": {"name": "r²SCAN, with Löwdin's projections of the states", "program": "our DFT code", "known_error": "In our tests on 61 crystals, our DFT code and VASP agreed within 0.05 eV on a centre and 1 point on a share nine times in ten, but another choice of orbitals often changes a share by 10 to 60% of itself, and typically moves a centre by 0.1 eV, or by 0.3 for an early metal's d and 0.7 for a metal's p."}, "notes": ["Our DFT code projects the states on free atoms' orbitals, made orthogonal by Löwdin's method, and our own script averages over energy, so counts and shares are approximate.", "A shell's centre is the mean energy of the middle 80% of its filled states, over all its element's atoms, and its marks are the means around their 10% and 90% points. Its count includes its share of the bonds, so a formally empty shell has one too.", "What a shell has below the lowest energy that is counted, as in the 2s bands of N, O and F, is left out, so its count can be short.", "Energies are from the valence-band top, and states are counted down to −12 eV. A shell may have gaps between its marks, so its centre is a mean and needn't be a level. Weight in a distant band can pull a mark far out, and the centre too.", "The shares of the highest filled and the lowest empty state are means over any states that are degenerate with them. Those within 0.3 eV can differ, since a flatter band nearby can outweigh that state.", "The rest of the states lies in shells that aren't named, such as most elements' outer s, or in no orbital, as between the atoms. Most metals' empty p shells aren't projected on, so their neighbours' counts and shares take in part of that weight.", "The d shell of La is wide enough to take in part of the neighbours' states, so its weight in the filled states can be too high.", "The f shell of La is empty in the free atom, so its count is mixed in from other states, and its weight in the filled states depends much on the projection.", "These states are calculated without spin–orbit coupling, which would split Re 5d.", "The remaining notes are on the crystal's structure and ground state.", "The magnetic orders were compared without spin–orbit coupling, which is strong on Re, and can change which is lowest.", "r²SCAN can choose the wrong magnetic order, or give one to a crystal that really has none."], "caution": "The crystal's structure or ground state is in some doubt; see the notes after the results.", "structure": {"cell": {"a": 10.309, "c": 9.916}, "sites": [["La", "18f", 0.0479, 0.2558, 0.6491], ["Re", "3a", 0, 0, 0], ["O", "18f", 0.0374, 0.2278, 0.4046], ["O", "18f", 0.0406, 0.1763, 0.8956]], "relaxed_in": "r²SCAN", "starting_structure": "a calculated one from the Alexandria database"}, "values": {"filled_shells": {"La 5d": {"electrons_per_atom": 1.1, "centre_eV": -3.92, "lower_mark_eV": -5.4, "upper_mark_eV": -2.8}, "La 4f": {"electrons_per_atom": 0.2, "centre_eV": -2.98, "lower_mark_eV": -4.3, "upper_mark_eV": -2.2}, "Re 5d": {"electrons_per_atom": 4.0, "centre_eV": -5.87, "lower_mark_eV": -6.8, "upper_mark_eV": -1.1}, "O 2p": {"electrons_per_atom": 4.8, "centre_eV": -3.58, "lower_mark_eV": -5.7, "upper_mark_eV": -2.4}}, "shares_within_0.3_eV_of_the_valence_band_top_percent": {"Re 5d": 52, "O 2p": 37, "La 5d": 5, "La 4f": 2, "the rest": 4}, "shares_within_0.3_eV_of_the_conduction_band_bottom_percent": {"Re 5d": 57, "O 2p": 31, "La 5d": 7, "La 4f": 2, "the rest": 4}, "shares_of_the_highest_filled_state_percent": {"Re 5d": 51, "O 2p": 41, "La 5d": 4, "La 4f": 1, "the rest": 3}, "shares_of_the_lowest_empty_state_percent": {"Re 5d": 57, "O 2p": 29, "La 5d": 9, "La 4f": 2, "the rest": 3}, "other_spins_edge_below_the_valence_band_top_eV": 2.12, "other_spins_edge_above_the_conduction_band_bottom_eV": 0.31, "top_and_bottom_have_opposite_spins": false}, "ground_state": {"method": "r²SCAN", "program": "our DFT code", "energy_above_hull_meV_per_atom": 13, "magnetic_order": "ferromagnetic", "kind_of_order_is_decided_in_this_method": false}, "notes_on_the_results": {"notes": ["The remaining notes are on the crystal's structure and ground state.", "The magnetic order is undecided, since the lowest states are too close to rank with confidence.", "The gap depends on the order: in r²SCAN and on the same k-points, another state, with opposed spins and no net moment, has a gap that is 0.06 eV wider.", "Without a U, the gap in r²SCAN of a compound with moments on an open d shell can be several times too narrow."]}, "run_times": {"this_property": ["Our DFT code, r²SCAN single point with density of states (19 atoms, 5×5×5 k-mesh, 9×9×9 k-mesh for the density of states, spin-polarised): 39 s on 16 vCPUs (AMD EPYC)."]}}